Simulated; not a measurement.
{"reaction": "SiF3(OEt) → SiF3 + OEt", "what": "Loss of OEt from ethoxytrifluorosilane as a radical, in the gas", "ligands": {"OEt": "ethoxo"}, "about": "Each species is calculated as one uncharged molecule in vacuum, in its lowest form found, whatever its form in a real solid, liquid or vapour. Molecules are chosen to fill series, and some have never been made.", "series": ["Loss of X from SiF3X as a radical, in the gas", "Loss of OEt from Si(OEt)Z3 as a radical, in the gas"], "method": {"program": "The DFT code, in Gaussian basis sets, with all electrons and scalar relativity (X2C).", "structures": "Shapes, conformers and spins were searched with the learned potential OrbMol-v2. The lowest few of each spin were then relaxed in PBE0-D3(BJ), which also gave the harmonic vibrations. That used x2c-TZVPPall on C and H, and the energies' basis on other atoms.", "energies": "Single points on those structures, each with a search for lower electronic states, in x2c-TZVPPall (quadruple zeta from K on) with added diffuse functions, and with no counterpoise correction. Open shells are unrestricted, and so is a singlet where that lowers it. Each species has the spin that is lowest in ωB97M-V, which is the main method. ωB97M(2) is a double hybrid.", "CCSD(T)": "On restricted Hartree–Fock orbitals, in x2c-TZVPPall, plus MP2's change on going to x2c-QZVPPall with added diffuse functions. Hf to Hg instead have cc-pwCVTZ-PP and cc-pwCVQZ-PP, with core potentials. The valence is correlated, with any shells just under it, and the rest is frozen. It isn't extrapolated to a complete basis.", "thermal_terms": "An ideal gas at 1 bar, of rigid rotors with PBE0-D3(BJ)'s unscaled harmonic vibrations. The entropy of modes under about 100 cm⁻¹ is damped by Grimme's formula. Only one conformer counts, so entropies and free energies of floppy molecules are rough. All the methods share these terms, and the spin–orbit shift.", "charges_and_bond_orders": "Intrinsic charges and spin populations come from the DFT code's own form of intrinsic atomic orbitals, and bond orders are Wiberg–Mayer indices in similar orbitals.", "spin_orbit_coupling": "Only degenerate radicals' first-order lowering is counted, from their PBE0 orbitals, or for a free atom from the DFT code's built-in PBE atom."}, "check_against_measurements": "This reaction counts as unchecked, as the check had too few cases like it. On 36 measured main-group bond enthalpies (nearly all to H, halogens or alkyls, and none of them to Ga or In), ωB97M-V is off by a mean of 10 kJ/mol (3.1%), and passes the marks that were set beforehand.", "check_of_the_search": "Of 139 random reactions that were searched again, with 2.5 times the effort and other random starts, 0 of 263 species and 2 of 32 saddles came out over 4 kJ/mol lower. The largest fall in a barrier was 41 kJ/mol (13%). The reaction enthalpies moved by a mean of 0.1 kJ/mol (0.04%). That leaves out 1 whose repeat hadn't ended.", "products_less_reactants": {"enthalpy_at_298_K_kJ_per_mol": {"ωB97M-V": 524.2, "PBE0-D3(BJ)": 494.3, "r²SCAN-D4": 490.1, "ωB97M(2)": 524.9, "CCSD(T)": 534.2}, "agreement": "The 5 values agree on its sign. They span 44 kJ/mol, or 8% of ωB97M-V's.", "its_parts_kJ_per_mol": {"ωB97M-V electronic energy": 542.3, "spin–orbit shift": 0.0, "PBE0-D3(BJ) zero-point energy": -21.0, "heating to 298 K": 3.0}, "PBE0-D3(BJ)_entropy_at_298_K_J_per_mol_K": 185, "ωB97M-V_Gibbs_energy_at_1_bar_kJ_per_mol": {"298 K": 469, "500 K": 430, "700 K": 390}, "D3(BJ)_dispersion's_part_of_PBE0's_value_kJ_per_mol": 6.8}, "the_broken_bond_in_PBE0-D3(BJ)": {"ligand": "OEt", "distances_Å": {"Si–O": 1.595}, "bond_order": 0.83, "relaxed_force_constant_N_per_m": 567, "ligand's_intrinsic_charge_e": -0.42, "ligand's_Bader_charge_e": -0.79, "electronic_energy_to_part_the_unrelaxed_fragments_kJ_per_mol": 524, "their_relaxation_afterwards_kJ_per_mol": {"the rest": -1, "the ligand": -12}}, "ceilings_on_the_rate": {"method": "A rough ceiling, as no path was searched: the equilibrium constant, times the rate at which the two products would rejoin if every collision of hard spheres 5 Å across did so, and at most kT/h. A barrier to rejoining, a change of spin or the need to line up makes the real rate lower, perhaps by powers of ten. It's the forward rate alone, in the high-pressure limit, so a small molecule at a reactor's pressure can be far slower, and a surface far faster. The rates aren't checked against measurements, and an error of 10 kJ/mol changes one 8-fold at 300 °C. The methods share their entropies, whose error can be tenfold too, and isn't in the spread.", "200 °C": {"log10_of_the_rate_per_s": {"ωB97M-V": -38.2, "PBE0-D3(BJ)": -34.9, "r²SCAN-D4": -34.4, "ωB97M(2)": -38.2, "CCSD(T)": -39.3}, "spread_across_methods_in_powers_of_ten": 4.9, "in_ωB97M-V": {"set_by": "the products' parting", "ΔH_kJ_per_mol": 524, "log10_of_the_prefactor_of_exp(−ΔH/RT)_per_s": 19.7}}, "300 °C": {"log10_of_the_rate_per_s": {"ωB97M-V": -28.0, "PBE0-D3(BJ)": -25.3, "r²SCAN-D4": -24.9, "ωB97M(2)": -28.1, "CCSD(T)": -28.9}, "spread_across_methods_in_powers_of_ten": 4.0, "in_ωB97M-V": {"set_by": "the products' parting", "ΔH_kJ_per_mol": 523, "log10_of_the_prefactor_of_exp(−ΔH/RT)_per_s": 19.7}}, "400 °C": {"log10_of_the_rate_per_s": {"ωB97M-V": -20.9, "PBE0-D3(BJ)": -18.6, "r²SCAN-D4": -18.3, "ωB97M(2)": -21.0, "CCSD(T)": -21.7}, "spread_across_methods_in_powers_of_ten": 3.4, "in_ωB97M-V": {"set_by": "the products' parting", "ΔH_kJ_per_mol": 523, "log10_of_the_prefactor_of_exp(−ΔH/RT)_per_s": 19.6}}}, "species": [{"species": "SiF3(OEt)", "name": "ethoxytrifluorosilane", "formula": "C2H5F3OSi", "spin": "singlet", "starts_relaxed": {"by the learned potential": 24, "by DFT, until clearly higher": 2}, "in_PBE0-D3(BJ)": {"bonds_to_the_centre": [{"ligand": "F", "count": 3, "distances_Å": {"Si–F": 1.574}, "bond_order": 0.68, "relaxed_force_constant_N_per_m": 584, "ligand's_intrinsic_charge_e": -0.55}, {"ligand": "OEt", "count": 1, "distances_Å": {"Si–O": 1.595}, "bond_order": 0.83, "relaxed_force_constant_N_per_m": 567, "ligand's_intrinsic_charge_e": -0.42}], "angles_degrees": {"F–Si–F": [107, 109], "F–Si–O": [108, 112]}, "centre's_charge_e": {"intrinsic": 2.08, "Bader": 3.33}, "dipole_moment_D": 2.68, "highest_filled_level_eV": -9.2, "orbital_gap_eV": 8.88, "zero_point_energy_kJ_per_mol": 212.3, "entropy_at_298_K_J_per_mol_K": 377, "strongest_harmonic_infrared_bands_[cm⁻¹,km/mol]": [[887, 72], [978, 204], [1004, 198], [1024, 64], [1176, 489]], "atoms_Å": "Si 0.000 0.000 0.000; F -0.207 0.288 -1.533; F -0.732 1.157 0.777; F 1.531 0.077 0.320; C -1.923 -3.349 0.791; C -1.868 -1.930 0.292; O -0.532 -1.444 0.421; H -1.624 -3.399 1.839; H -1.255 -3.986 0.210; H -2.939 -3.737 0.701; H -2.170 -1.876 -0.759; H -2.540 -1.289 0.870"}}, {"species": "SiF3", "name": "silicon trifluoride", "formula": "F3Si", "spin": "doublet", "⟨S²⟩_in_ωB97M-V": 0.751, "starts_relaxed": {"by the learned potential": 16, "by DFT, until clearly higher": 3}, "in_PBE0-D3(BJ)": {"bonds_to_the_centre": [{"ligand": "F", "count": 3, "distances_Å": {"Si–F": 1.581}, "bond_order": 0.73, "relaxed_force_constant_N_per_m": 555, "ligand's_intrinsic_charge_e": -0.54}], "angles_degrees": {"F–Si–F": [108]}, "centre's_charge_e": {"intrinsic": 1.63, "Bader": 2.55}, "centre's_intrinsic_spin_population": 0.83, "dipole_moment_D": 1.11, "highest_filled_level_eV": -7.92, "orbital_gap_eV": 4.48, "zero_point_energy_kJ_per_mol": 22.1, "entropy_at_298_K_J_per_mol_K": 283, "strongest_harmonic_infrared_bands_[cm⁻¹,km/mol]": [[282, 20], [399, 58], [826, 75], [954, 371]], "atoms_Å": "Si 0.000 0.000 0.000; F -1.015 0.765 0.940; F -0.079 0.652 -1.438; F 1.459 0.234 0.562"}}, {"species": "OEt", "name": "ethoxyl radical", "formula": "C2H5O", "smiles": "CC[O]", "spin": "doublet", "⟨S²⟩_in_ωB97M-V": 0.754}], "run_times": ["search over shapes, conformers and spins, with the learned potential OrbMol-v2, 3 runs (4 to 12 atoms): 22 to 37 s each on 4 vCPUs (AMD EPYC).", "PBE0-D3(BJ) relaxations and vibrations, in the DFT code, 3 runs (4 to 12 atoms): 34 to 86 s each on 4 vCPUs (AMD EPYC).", "single points in four functionals, with PBE0's charges and bond orders, in the DFT code, 3 runs (4 to 12 atoms): 13 to 76 s each on 4 vCPUs (AMD EPYC).", "CCSD(T) in a triple-zeta basis, and MP2 in a quadruple-zeta one, in the DFT code (12 atoms): 53 s on 16 vCPUs (AMD EPYC).", "CCSD(T) in a triple-zeta basis, and MP2 in a quadruple-zeta one, in the DFT code (4 atoms): 16 s on 4 vCPUs (AMD EPYC).", "CCSD(T) in a triple-zeta basis, and MP2 in a quadruple-zeta one, in the DFT code (8 atoms): 27 s on 8 vCPUs (AMD EPYC).", "PBE0-D3(BJ) single points of the two unrelaxed fragments, in the DFT code (8 atoms): 11 s on 4 vCPUs (AMD EPYC)."]}